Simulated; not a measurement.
{"formula": "Pb3Zr2TiO9", "space_group": "P3m1", "property": "band gap", "method": {"name": "HSE06, without phonons or spin–orbit coupling, but for the values that name the coupling", "program": "dft"}, "notes": ["The change that spin–orbit coupling makes to the gap is from HSE06 made self-consistent with it."], "values": {"band_gap_eV": 4.01, "gap_type": "direct", "valence_top_at": "L", "conduction_bottom_at": "L", "least_direct_gap_eV": 4.01, "band_gap_with_spin_orbit_eV": 3.75, "least_direct_gap_with_spin_orbit_eV": 3.75}, "structure": {"cell": {"a": 5.787, "c": 7.201}, "sites": [["Pb", "1a", 0, 0, 0], ["Pb", "1b", "1/3", "2/3", 0.3345], ["Pb", "1c", "2/3", "1/3", 0.6543], ["Zr", "1a", 0, 0, 0.535], ["Zr", "1b", "1/3", "2/3", 0.88], ["Ti", "1c", "2/3", "1/3", 0.2056], ["O", "3d", 0.1593, 0.8407, 0.7409], ["O", "3d", 0.4997, 0.5003, 0.0823], ["O", "3d", 0.8225, 0.1775, 0.3996]], "relaxed_in": "r²SCAN", "starting_structure": "a calculated one from the Materials Project"}, "ground_state": {"method": "r²SCAN", "program": "dft", "energy_above_hull_meV_per_atom": 36, "band_gap_eV": 3.21, "band_gap_with_spin_orbit_eV": 3.1, "magnetic_order": "none"}, "notes_on_the_results": {"notes": ["The remaining notes are on the crystal's structure and ground state.", "Another structure of this formula, one from the Materials Project in space group Cm, lies 9 meV per atom below the crystal."], "on_the_method": {"known_error": "In our tests on 35 oxides of early transition metals to which it gave over 4 eV, HSE06's gap was always wider than the measured one, mostly an edge of absorption, by 1.0 eV on average."}}, "run_times": {"this_property": ["HSE06 single point with band energies, 2 runs (15 atoms): 17 s (18 k-points, bands at 1 k-point) and 33 s (36 k-points, bands at 4 k-points) on 16 vCPUs (AMD EPYC).", "HSE06+SOC single point with band energies (15 atoms, 18 k-points, bands at 1 k-point): 80 s on 16 vCPUs (AMD EPYC).", "Together these used 35 vCPU-minutes."]}}